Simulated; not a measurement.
{"material": "I4/mmm Pt₂Si(101) on Pnma NiGe(101)", "family": "joints between two conductors", "design": {"substrate": "NiGe", "film": "Pt2Si", "fit": 1}, "method": "One abrupt interface between two stoichiometric slabs in vacuum, at 0 K, with the film strained to the substrate. Indices are on the axes of each space group's standard setting. Each crystal was relaxed beforehand in r²SCAN+rVV10 in VASP. The learned potential PET-MAD ranked its faces and endings, and with D3 chose the arrangement, and but for magnetic metals and some other magnets set the film's thinning and inner displacements and each slab's far face, which DFT holds as they are. r²SCAN+rVV10 in our DFT code (PAW, 480 eV, dipole correction) relaxed up to 6 Å on each side of the interface, and the same atoms of each slab alone, for up to three pairs of endings. The values are those of the pair with the highest work of separation less the cost of its two cuts, which is the potential's less what the bare slabs gain in DFT.", "check_against_measurements": {"summary": "The works were compared with published values for 30 pairs. The 6 pairs of solid elements, whose values rest on estimated surface energies, were 0.27 J/m² off (root mean square), but the 24 of a metal on a carbide, nitride or boride, mostly measured as liquid drops and then raised by 28% (the median by which the solid metals' calculated surface energies exceed their liquids' measured surface tensions), were 1.3 J/m² too high on average, and their differences hardly beat predicting none (1.15 against 1.26 J/m²). The work functions of 41 faces, nearly all of elements, were 0.31 eV off, and 0.11 eV too low on average. Works between other compounds, and the distance, are unchecked. About a fifth of the library was added after this comparison: most of its magnets, ordered alloys and semimetals, every crystal of over 24 atoms, and those with Pr, Nd or a noble gas.", "properties": {"work of separation": {"bar": "missed, with an error in a change of 1.18 J/m², against a bar of 0.45 and 1.44 for predicting no change", "least_change_taken_as_resolved": "1.45 J/m²"}, "contact potential": {"bar": "missed, with an error in a change of 0.41 eV, against a bar of 0.30 and 0.82 for predicting no change", "least_change_taken_as_resolved": "0.45 eV"}}}, "warnings": ["Nothing tests how far the two crystals would react in time, or whether this interface could be grown. Other faces, endings or oxygen contents can give very different values."], "substrate": {"formula": "NiGe", "space_group": "Pnma", "lattice_lengths_A": [5.315, 3.426, 5.777], "face": "(101)", "cells_in_the_ending": 1, "outer_planes_before_relaxing": "Ni₂Ge, Ge at 0.8 Å, Ge at 1.6 Å, Ni₂Ge at 2.4 Å", "on_the_relaxed_bare_face": "each element's outermost atom lies at a depth of 0.0 Å for Ge and 0.2 Å for Ni", "bare_work_function_eV": 4.74}, "film": {"formula": "Pt2Si", "space_group": "I4/mmm", "lattice_lengths_A": [3.938, 3.938, 5.954], "face": "(101)", "cells_in_the_ending": 1, "outer_planes_before_relaxing": "Pt, Si at 0.8 Å, Pt at 1.6 Å", "on_the_relaxed_bare_face": "each element's outermost atom lies at a depth of 0.0 Å for Pt and 0.6 Å for Si", "note": "The lattice lengths are the unstrained crystal's, and the bare levels the strained film's.", "bare_work_function_eV": 4.89}, "fit": "4 cells of Pt₂Si(101) on 2 of NiGe(101), with [10-1] along [010], in 53.8 Å² and 96 atoms; the film is strained by −0.3% and −4.0% in the plane and +2.6% along its normal", "values": {"work_of_separation_J_per_m2": 2.73, "shortest_distance_across_A": 2.42, "contact_potential_eV": 0.15}, "standard_errors": {"work_of_separation_J_per_m2": 0.1, "contact_potential_eV": 0.13, "shortest_distance_across_A": 0.06}, "definitions": {"work_of_separation_J_per_m2": "The energy to part the interface into two relaxed slabs, with the film still strained.", "shortest_distance_across_A": "The shortest distance between an atom of the substrate and one of the film.", "contact_potential_eV": "The film's work function less the substrate's, on the bare faces that join.", "standard_errors": "Rough allowances for tied endings, a field in a slab, charge in r²SCAN's bands or a semimetal's gap on the k-mesh. They aren't statistical, and leave out the method's own error."}, "search": ["the learned potential PET-MAD, with D3's dispersion, relaxed 32 placings of 2 pairs of endings, and has a work of separation of 2.90 J/m² for this one", "NiGe ends, before relaxing and in one cell of its face, in Ni₂Ge, Ge at 0.8 Å, Ge at 1.6 Å, Ni₂Ge at 2.4 Å", "Pt₂Si ends, before relaxing and in one cell of its face, in Pt, Si at 0.8 Å, Pt at 1.6 Å"], "other_endings": ["in the same DFT with NiGe ending in Ge, Ni₂Ge at 0.8 Å, Ni₂Ge at 2.3 Å, which ranks 0.07 J/m² behind: contact potential −0.11 eV and work of separation 2.54 J/m², with a bare work function of 5.00 eV for NiGe and Pt–Ge nearest across (its joined cell's furthest atom, of Pt, moved 0.47 Å)", "another pair of endings ties with the first, in this ranking or in the potential's alone, so its values could have come first"], "bonding": "shortest distance across 2.42 Å (Si–Ni, the film's atom first); contacts within 1.17 times their covalent radii and 0.7 Å of both atoms' shortest: Si–Ni 3.7 per nm² at 2.42–2.54 Å, Pt–Ni 16.7 per nm² at 2.50–2.97 Å, Pt–Ge 7.4 per nm² at 2.54–2.96 Å", "structure": {"cell_A": [[6.851, 0.0, 0.0], [0.0, 7.85, 0.0], [0.0, 0.0, 38.4]], "symbols": "Ni Ni Ge Ge Ge Ge Ni Ni Ni Ni Ge Ge Ge Ge Ni Ni Ni Ni Ge Ge Ge Ge Ni Ni Ni Ni Ge Ge Ge Ge Ni Ni Ni Ni Ge Ge Ge Ge Ni Ni Ni Ni Ge Ge Ge Ge Ni Ni Pt Si Pt Pt Si Pt Pt Si Pt Pt Si Pt Pt Si Pt Pt Si Pt Pt Si Pt Pt Si Pt Pt Si Pt Pt Si Pt Pt Si Pt Pt Si Pt Pt Si Pt Pt Si Pt Pt Si Pt Pt Si Pt", "substrate_atoms": 48, "positions_from_the_learned_potential_A": [[2.57, 3.75, 7.59], [0.85, 7.66, 7.64], [2.57, 1.44, 7.46], [2.57, 6.05, 8.09], [0.86, 3.99, 9.08], [0.86, 0.8, 9.72], [2.57, 2.42, 9.87], [0.85, 6.31, 9.89], [2.57, 0.19, 11.34], [0.86, 4.07, 11.4], [2.57, 5.72, 11.45], [2.57, 2.52, 12.17], [0.87, 0.41, 12.97], [0.88, 5.09, 13.68], [2.57, 6.74, 13.83], [0.81, 2.77, 13.76], [2.62, 4.59, 15.29], [0.9, 0.49, 15.28], [2.56, 2.21, 15.23], [2.56, 6.87, 16.29], [0.84, 4.82, 16.97], [0.94, 1.49, 17.51], [2.51, 3.19, 17.32], [0.57, 7.06, 17.77], [6.0, 3.75, 7.59], [4.28, 7.66, 7.64], [5.99, 1.44, 7.46], [5.99, 6.05, 8.09], [4.28, 3.99, 9.08], [4.28, 0.8, 9.72], [6.0, 2.42, 9.87], [4.28, 6.31, 9.89], [5.99, 0.19, 11.34], [4.28, 4.07, 11.4], [5.99, 5.72, 11.45], [5.99, 2.52, 12.17], [4.27, 0.41, 12.98], [4.28, 5.1, 13.65], [6.01, 6.73, 13.7], [4.33, 2.77, 13.78], [5.97, 4.48, 15.23], [4.24, 0.53, 15.29], [6.01, 2.15, 15.41], [5.96, 6.83, 15.98], [4.35, 4.71, 17.08], [4.24, 1.63, 17.48], [6.15, 3.19, 17.62], [4.43, 7.09, 17.7], [1.45, 1.18, 30.94], [0.31, 3.14, 30.36], [2.59, 3.14, 29.39], [0.31, 3.14, 27.78], [2.58, 3.14, 26.94], [1.43, 1.18, 26.1], [2.45, 3.14, 24.44], [1.3, 1.18, 23.6], [0.16, 3.14, 22.76], [1.22, 1.15, 21.16], [0.19, 7.05, 20.19], [2.41, 3.12, 19.76], [4.88, 3.14, 30.94], [3.73, 5.1, 30.36], [6.02, 5.1, 29.39], [3.73, 5.1, 27.78], [6.0, 5.1, 26.94], [4.85, 3.14, 26.1], [5.88, 5.1, 24.44], [4.74, 3.14, 23.59], [3.58, 5.1, 22.73], [4.79, 3.15, 21.13], [3.59, 1.16, 20.29], [5.78, 5.21, 19.25], [1.45, 5.1, 30.94], [0.31, 7.07, 30.36], [2.59, 7.06, 29.39], [0.31, 7.06, 27.78], [2.58, 7.06, 26.94], [1.43, 5.1, 26.1], [2.45, 7.06, 24.44], [1.31, 5.1, 23.59], [0.13, 7.06, 22.77], [1.22, 5.13, 21.13], [0.08, 3.21, 20.06], [2.5, 7.08, 19.46], [4.88, 7.07, 30.94], [3.73, 1.18, 30.36], [6.02, 1.18, 29.39], [3.73, 1.18, 27.78], [6.0, 1.18, 26.94], [4.85, 7.06, 26.1], [5.88, 1.18, 24.44], [4.73, 7.06, 23.59], [3.57, 1.18, 22.75], [4.75, 7.07, 21.1], [3.57, 5.11, 20.21], [5.88, 1.13, 19.32]], "relaxed_positions_A": [[2.57, 3.75, 7.59], [0.85, 7.66, 7.64], [2.57, 1.44, 7.46], [2.57, 6.05, 8.09], [0.86, 3.99, 9.08], [0.86, 0.8, 9.72], [2.57, 2.42, 9.87], [0.85, 6.31, 9.89], [2.57, 0.19, 11.34], [0.86, 4.07, 11.4], [2.57, 5.72, 11.45], [2.57, 2.52, 12.17], [0.87, 0.41, 12.96], [0.86, 5.09, 13.69], [2.56, 6.74, 13.85], [0.82, 2.77, 13.78], [2.6, 4.54, 15.3], [0.87, 0.46, 15.26], [2.55, 2.17, 15.27], [2.55, 6.83, 16.27], [0.8, 4.79, 16.99], [0.91, 1.49, 17.47], [2.51, 3.16, 17.39], [0.61, 7.07, 17.75], [6.0, 3.75, 7.59], [4.28, 7.66, 7.64], [5.99, 1.44, 7.46], [5.99, 6.05, 8.09], [4.28, 3.99, 9.08], [4.28, 0.8, 9.72], [6.0, 2.42, 9.87], [4.28, 6.31, 9.89], [5.99, 0.19, 11.34], [4.28, 4.07, 11.4], [5.99, 5.72, 11.45], [5.99, 2.52, 12.17], [4.26, 0.41, 12.97], [4.27, 5.11, 13.66], [6.0, 6.75, 13.7], [4.31, 2.78, 13.79], [5.96, 4.44, 15.24], [4.25, 0.49, 15.28], [6.0, 2.12, 15.4], [5.97, 6.77, 15.99], [4.34, 4.69, 17.08], [4.22, 1.59, 17.49], [6.11, 3.16, 17.62], [4.42, 7.08, 17.67], [1.52, 1.2, 31.0], [0.38, 3.17, 30.41], [2.67, 3.17, 29.44], [0.38, 3.16, 27.84], [2.65, 3.16, 26.99], [1.5, 1.2, 26.15], [2.52, 3.16, 24.49], [1.37, 1.2, 23.64], [0.25, 3.17, 22.8], [1.25, 1.14, 21.19], [0.24, 7.07, 20.14], [2.46, 3.16, 19.89], [4.95, 3.17, 31.0], [3.8, 5.13, 30.41], [6.09, 5.13, 29.44], [3.8, 5.13, 27.84], [6.07, 5.13, 26.99], [4.92, 3.16, 26.15], [5.95, 5.13, 24.49], [4.82, 3.17, 23.62], [3.65, 5.12, 22.76], [4.9, 3.18, 21.15], [3.62, 1.19, 20.34], [5.8, 5.23, 19.25], [1.52, 5.13, 31.0], [0.38, 7.09, 30.41], [2.67, 7.09, 29.44], [0.38, 7.09, 27.84], [2.65, 7.09, 26.99], [1.5, 5.13, 26.15], [2.52, 7.09, 24.49], [1.38, 5.13, 23.63], [0.19, 7.08, 22.84], [1.25, 5.19, 21.17], [0.13, 3.23, 20.0], [2.56, 7.11, 19.47], [4.95, 7.09, 31.0], [3.8, 1.2, 30.41], [6.09, 1.2, 29.44], [3.8, 1.2, 27.84], [6.07, 1.2, 26.99], [4.92, 7.09, 26.15], [5.95, 1.2, 24.49], [4.78, 7.08, 23.63], [3.65, 1.21, 22.79], [4.83, 7.09, 21.13], [3.61, 5.14, 20.24], [5.89, 1.15, 19.36]], "largest_force_eV_per_A": 0.067}, "run_times": ["structure search with the learned potential PET-MAD and D3 (96 atoms): 115 s on 16 vCPUs (Intel Xeon).", "r²SCAN+rVV10 relaxation of a slab in our DFT code, 5 runs (48 to 96 atoms): 29 to 156 s each on 16 vCPUs (AMD EPYC).", "r²SCAN+rVV10 single point of a slab in our DFT code, 5 runs (48 to 96 atoms): 54 to 333 s each on 16 vCPUs (AMD EPYC, Intel Xeon)."]}